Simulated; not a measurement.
{"formula": "Sc4GeCSb", "space_group": "Cmcm", "property": "Bader charges", "method": {"name": "r²SCAN, with Bader's analysis of the density", "program": "our DFT code", "known_error": "In our tests on over 100 crystals, our DFT code's and VASP's mean charges of an element differed by 0.01 e in the median, and by about 0.3 e at most, in perchlorates, where our DFT code's match a calculation with all the electrons."}, "notes": ["A Bader charge is not an oxidation state: in a salt it's usually smaller, and in an alloy it also counts how the atoms share the space.", "Our own script averages the atoms' charges, and gives any maximum of the density on a bond between two like atoms of a non-metal or metalloid to those atoms.", "Electrons between the atoms, as in an electride, count as an atom's unless the density has a maximum there.", "The values leave out spin–orbit coupling."], "values": {"mean_charges_e": {"Sc": 1.56, "Ge": -2.09, "C": -2.27, "Sb": -1.89}, "mean_basin_volumes_Å3": {"Sc": 11.7, "Ge": 36.9, "C": 16.1, "Sb": 39.9}}, "structure": {"cell": {"a": 6.213, "b": 14.466, "c": 6.222}, "sites": [["Sc", "4c", 0, 0.0873, 0.25], ["Sc", "4c", 0, 0.4038, 0.25], ["Sc", "8d", 0.25, 0.25, 0], ["Ge", "4c", 0, 0.8886, 0.25], ["C", "4c", 0, 0.2468, 0.25], ["Sb", "4c", 0, 0.604, 0.25]], "relaxed_in": "r²SCAN", "starting_structure": "a calculated one from the Alexandria database"}, "ground_state": {"method": "r²SCAN", "program": "our DFT code", "energy_above_hull_meV_per_atom": 9, "magnetic_order": "none"}, "run_times": {"this_property": ["Our DFT code, r²SCAN single point with Bader charges (14 atoms, 320 k-points): 15 s on 16 vCPUs (AMD EPYC)."]}}